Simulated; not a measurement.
{"material": "amorphous Be₀.₇Hf₀.₃O₁.₃ on InGaAs₂", "family": "amorphous insulators on silicon, germanium and other cubic channels", "design": {"channel": "InGaAs2", "host": "Be", "guest": "Hf", "share": 0.3, "nitrogen": 0}, "what": "one cell of amorphous Be₀.₇Hf₀.₃O₁.₃", "formula": "Be38Hf16O70", "method": "Quenched from the melt with the learned potential PET-MAD, which also gave the vibrations, and relaxed with its cell in r²SCAN (our DFT code). The gap with vibrations is from one snapshot, so its difference from the gap at rest is noisy. A gap is at Γ. It passes over one filled level for every 20 anions, and up to as many empty ones that are spread over fewer than ten atoms. The optical permittivity is from r²SCAN in VASP.", "check_against_measurements": {"summary": "This method failed its check, against internal photoemission from one group on 12 channels and photoemission from seven groups on silicon. Between channels, a change in the insulator's conduction edge over the channel's valence edge was 0.68 eV off (root mean square), where 0.5 was allowed and predicting no change gives 0.70. A change of insulator was 0.69 eV off for electrons, against 0.64, and 0.87 for holes, against 0.92. Without silica, both were about twice as far off as predicting no change. Against internal photoemission, the conduction edges of insulators other than silica lay 0.5 eV too low on silicon, on average, and 0.5 eV too high on germanium. Barriers for holes were 0.7 eV too high on average, and Al₂O₃'s and HfO₂'s on silicon 0.9 to 2.3 eV too high. Nine of the alloy channels weren't compared, SiGe among them. The channel's gap, which the barrier for electrons subtracts, is unchecked, as are the density, the permittivity and the bonds.", "properties": {}}, "caveats": ["By our own rule, a cell is partly crystallised if its cations' strongest Bragg peak is over half a perfect crystal's. Glassy ones have 0.15 to 0.4 of it, and some lie between.", "The hybrid's gaps of these glasses can miss those of real films by about 2 eV either way. Silica's is 9.9 eV against a measured 8.9 (Afanas'ev and Stesmans, 2000)."], "quench_ps": 15.3, "partly_crystallised": false, "density_g_cm3": 5.807, "optical_permittivity_zz": 3.43, "gap_ev": {"r2scan": 5.032, "hse06": 6.173, "dielectric_dependent_pbe0": 7.352, "dielectric_dependent_pbe0_with_vibrations": 6.869}, "cations": {"Be": {"anions_around": 3.605, "median_bond_angstrom": 1.598}, "Hf": {"anions_around": 6.5, "median_bond_angstrom": 2.099}}, "largest_force_left_ev_angstrom": 0.044, "structure_from_learned_potential": {"lattice_angstrom": [[10.73, 0.0, 0.0], [0.0, 10.73, 0.0], [0.0, 0.0, 10.73]], "sites_fractional": [["Hf", 0.963, 0.5882, 0.5795], ["O", 0.4839, 0.3515, 0.6711], ["O", 0.3612, 0.8889, 0.1509], ["O", 0.1973, 0.8849, 0.8502], ["O", 0.6735, 0.8733, 0.3929], ["O", 0.5057, 0.095, 0.6896], ["O", 0.5532, 0.7976, 0.6385], ["Be", 0.7411, 0.9353, 0.9147], ["O", 0.6407, 0.4608, 0.0064], ["Hf", 0.5731, 0.7188, 0.4572], ["O", 0.7712, 0.2518, 0.9651], ["O", 0.5275, 0.0602, 0.2206], ["O", 0.4622, 0.2057, 0.437], ["O", 0.7334, 0.8173, 0.8243], ["Be", 0.2175, 0.2506, 0.7512], ["O", 0.8494, 0.4523, 0.509], ["Be", 0.6397, 0.0375, 0.7029], ["Be", 0.7997, 0.1694, 0.6192], ["Hf", 0.3744, 0.2005, 0.0182], ["Hf", 0.8435, 0.4983, 0.319], ["O", 0.6854, 0.6665, 0.0964], ["Be", 0.9502, 0.3427, 0.5099], ["Hf", 0.0038, 0.8349, 0.3584], ["Be", 0.277, 0.6178, 0.4779], ["Be", 0.3314, 0.4408, 0.3551], ["Hf", 0.8548, 0.4136, 0.8577], ["Be", 0.4047, 0.7867, 0.6383], ["Hf", 0.5718, 0.2365, 0.2951], ["O", 0.7039, 0.3818, 0.255], ["Be", 0.6276, 0.314, 0.0006], ["Be", 0.7024, 0.1893, 0.8457], ["Be", 0.9925, 0.6719, 0.8795], ["Hf", 0.0714, 0.0738, 0.5419], ["O", 0.4877, 0.7817, 0.8764], ["Hf", 0.3558, 0.894, 0.9588], ["Hf", 0.8982, 0.1556, 0.3262], ["Be", 0.1729, 0.0675, 0.119], ["O", 0.5271, 0.2752, 0.1043], ["O", 0.977, 0.7337, 0.7355], ["O", 0.1223, 0.5941, 0.8625], ["Be", 0.1016, 0.2787, 0.9827], ["O", 0.0432, 0.9816, 0.7014], ["Be", 0.6224, 0.3459, 0.7349], ["O", 0.0723, 0.9565, 0.1483], ["Hf", 0.1596, 0.7994, 0.6857], ["O", 0.4754, 0.4166, 0.319], ["Be", 0.7354, 0.0008, 0.4541], ["O", 0.1382, 0.8875, 0.4892], ["O", 0.1313, 0.7496, 0.2367], ["O", 0.505, 0.7058, 0.2648], ["Be", 0.1561, 0.6576, 0.988], ["Be", 0.2673, 0.4596, 0.0893], ["O", 0.754, 0.2653, 0.7208], ["Be", 0.4674, 0.4505, 0.5631], ["Be", 0.9733, 0.0487, 0.0982], ["O", 0.1471, 0.5458, 0.1112], ["O", 0.3477, 0.2452, 0.8287], ["O", 0.8601, 0.5937, 0.9075], ["O", 0.3586, 0.9764, 0.394], ["Be", 0.3868, 0.0098, 0.2494], ["O", 0.0648, 0.1622, 0.0669], ["O", 0.2401, 0.3336, 0.0289], ["Be", 0.8259, 0.7422, 0.7456], ["Be", 0.2105, 0.4294, 0.5828], ["O", 0.0324, 0.5359, 0.3379], ["O", 0.2186, 0.3499, 0.3149], ["O", 0.9108, 0.9889, 0.4237], ["O", 0.296, 0.7111, 0.997], ["Be", 0.1135, 0.4767, 0.7896], ["Be", 0.5956, 0.7976, 0.7808], ["Hf", 0.7083, 0.8114, 0.2065], ["O", 0.3207, 0.7065, 0.7285], ["O", 0.331, 0.4744, 0.5136], ["O", 0.225, 0.1666, 0.6123], ["O", 0.288, 0.1289, 0.1994], ["Be", 0.3734, 0.4064, 0.7786], ["O", 0.6944, 0.0481, 0.8356], ["O", 0.574, 0.2674, 0.8627], ["Be", 0.8294, 0.1343, 0.0192], ["O", 0.9158, 0.7138, 0.4496], ["Be", 0.6798, 0.557, 0.6482], ["O", 0.3943, 0.5309, 0.1199], ["O", 0.8889, 0.5344, 0.1364], ["Be", 0.3868, 0.6624, 0.8528], ["O", 0.6819, 0.9305, 0.0629], ["O", 0.2447, 0.0558, 0.9843], ["O", 0.478, 0.0411, 0.9803], ["Hf", 0.3855, 0.0883, 0.549], ["O", 0.5712, 0.5515, 0.5529], ["Be", 0.5726, 0.5012, 0.8848], ["O", 0.2274, 0.4055, 0.7265], ["O", 0.9789, 0.4548, 0.7311], ["Be", 0.0901, 0.4021, 0.3698], ["O", 0.7203, 0.1415, 0.3775], ["O", 0.2676, 0.5867, 0.3285], ["Be", 0.2079, 0.2093, 0.295], ["O", 0.0, 0.3875, 0.9766], ["O", 0.0858, 0.3989, 0.5214], ["O", 0.434, 0.5196, 0.8525], ["O", 0.9521, 0.3293, 0.3396], ["O", 0.9045, 0.0204, 0.9566], ["O", 0.8909, 0.8137, 0.2036], ["O", 0.0372, 0.7478, 0.9982], ["O", 0.3215, 0.9134, 0.62], ["Be", 0.0341, 0.8144, 0.1218], ["Be", 0.8001, 0.5992, 0.0411], ["O", 0.784, 0.6503, 0.6443], ["Be", 0.5682, 0.0156, 0.0892], ["Be", 0.4743, 0.2177, 0.7643], ["O", 0.3748, 0.7365, 0.4843], ["Be", 0.0122, 0.4896, 0.0776], ["O", 0.1032, 0.2125, 0.834], ["O", 0.1004, 0.1337, 0.3631], ["Hf", 0.0785, 0.0346, 0.8789], ["O", 0.6707, 0.4793, 0.773], ["O", 0.1493, 0.6422, 0.5647], ["Hf", 0.5737, 0.5202, 0.1897], ["Hf", 0.3323, 0.7034, 0.188], ["Be", 0.2971, 0.8723, 0.4733], ["O", 0.8516, 0.1086, 0.1581], ["O", 0.6989, 0.6215, 0.3351], ["Be", 0.1306, 0.5998, 0.26], ["O", 0.7306, 0.0448, 0.5936], ["O", 0.9254, 0.2008, 0.5494]]}, "structure_after_r2scan": {"lattice_angstrom": [[10.524, -0.033, 0.1], [-0.033, 10.783, -0.156], [0.1, -0.156, 10.884]], "sites_fractional": [["Hf", 0.9632, 0.5815, 0.5863], ["O", 0.4848, 0.3528, 0.6696], ["O", 0.3612, 0.8897, 0.1489], ["O", 0.191, 0.883, 0.8532], ["O", 0.6748, 0.8734, 0.3953], ["O", 0.5052, 0.0984, 0.682], ["O", 0.5577, 0.8049, 0.64], ["Be", 0.7466, 0.9419, 0.9114], ["O", 0.64, 0.4585, 0.0042], ["Hf", 0.5764, 0.7189, 0.4581], ["O", 0.7676, 0.2496, 0.9643], ["O", 0.5324, 0.0554, 0.2222], ["O", 0.46, 0.2101, 0.434], ["O", 0.7379, 0.8204, 0.8259], ["Be", 0.2129, 0.25, 0.7457], ["O", 0.8439, 0.4488, 0.5128], ["Be", 0.6374, 0.0341, 0.6995], ["Be", 0.7983, 0.1701, 0.6195], ["Hf", 0.3803, 0.2029, 0.0035], ["Hf", 0.8447, 0.4972, 0.3251], ["O", 0.6895, 0.67, 0.1009], ["Be", 0.9461, 0.3397, 0.5073], ["Hf", 0.9947, 0.8203, 0.3652], ["Be", 0.278, 0.6193, 0.4772], ["Be", 0.3333, 0.4405, 0.3541], ["Hf", 0.85, 0.4152, 0.866], ["Be", 0.407, 0.7918, 0.6375], ["Hf", 0.575, 0.2355, 0.2927], ["O", 0.7085, 0.3787, 0.2505], ["Be", 0.6267, 0.3131, 0.0017], ["Be", 0.698, 0.1874, 0.8448], ["Be", 0.9952, 0.6684, 0.8852], ["Hf", 0.0677, 0.0691, 0.5402], ["O", 0.4885, 0.7833, 0.8744], ["Hf", 0.3529, 0.8929, 0.96], ["Hf", 0.9031, 0.1498, 0.3249], ["Be", 0.1744, 0.0712, 0.1117], ["O", 0.53, 0.2689, 0.1045], ["O", 0.9816, 0.7306, 0.7439], ["O", 0.1248, 0.5877, 0.869], ["Be", 0.1007, 0.2802, 0.9827], ["O", 0.0454, 0.9826, 0.7005], ["Be", 0.6228, 0.3476, 0.735], ["O", 0.0745, 0.9578, 0.133], ["Hf", 0.1597, 0.8035, 0.6852], ["O", 0.4771, 0.4167, 0.3143], ["Be", 0.7404, 0.9994, 0.4553], ["O", 0.1342, 0.8832, 0.4871], ["O", 0.129, 0.7498, 0.2411], ["O", 0.5088, 0.7181, 0.2641], ["Be", 0.157, 0.6545, 0.9922], ["Be", 0.273, 0.4614, 0.0865], ["O", 0.7509, 0.2638, 0.7235], ["Be", 0.4686, 0.452, 0.5641], ["Be", 0.9704, 0.0469, 0.0932], ["O", 0.152, 0.5468, 0.1129], ["O", 0.3428, 0.2448, 0.8204], ["O", 0.8603, 0.5944, 0.9147], ["O", 0.3562, 0.9758, 0.3918], ["Be", 0.3844, 0.0101, 0.2468], ["O", 0.062, 0.1631, 0.0619], ["O", 0.2428, 0.3341, 0.0284], ["Be", 0.8298, 0.7411, 0.7514], ["Be", 0.2114, 0.4253, 0.5805], ["O", 0.0377, 0.5283, 0.3345], ["O", 0.2213, 0.3461, 0.3182], ["O", 0.9095, 0.9846, 0.4248], ["O", 0.2969, 0.7116, 0.9981], ["Be", 0.1118, 0.4738, 0.7911], ["Be", 0.5991, 0.8015, 0.7802], ["Hf", 0.6962, 0.8219, 0.2034], ["O", 0.3217, 0.7115, 0.7269], ["O", 0.3319, 0.4755, 0.5119], ["O", 0.2216, 0.1687, 0.6079], ["O", 0.2889, 0.1269, 0.1952], ["Be", 0.3714, 0.4087, 0.7753], ["O", 0.6893, 0.0472, 0.8311], ["O", 0.5658, 0.267, 0.8643], ["Be", 0.8283, 0.139, 0.0223], ["O", 0.9065, 0.6926, 0.4469], ["Be", 0.6799, 0.5555, 0.6514], ["O", 0.4002, 0.5343, 0.1183], ["O", 0.8909, 0.5397, 0.1442], ["Be", 0.3863, 0.6651, 0.8484], ["O", 0.6829, 0.932, 0.059], ["O", 0.2474, 0.0606, 0.9767], ["O", 0.479, 0.039, 0.9824], ["Hf", 0.3855, 0.0909, 0.5427], ["O", 0.5714, 0.5545, 0.558], ["Be", 0.5706, 0.503, 0.8872], ["O", 0.226, 0.4047, 0.722], ["O", 0.9746, 0.4541, 0.7356], ["Be", 0.0912, 0.3986, 0.3708], ["O", 0.7222, 0.1414, 0.3799], ["O", 0.2725, 0.5887, 0.328], ["Be", 0.2125, 0.2056, 0.2956], ["O", 0.9973, 0.3881, 0.9815], ["O", 0.0825, 0.4032, 0.5221], ["O", 0.4306, 0.5218, 0.8511], ["O", 0.9508, 0.3247, 0.3455], ["O", 0.8975, 0.0213, 0.9543], ["O", 0.8864, 0.8208, 0.2102], ["O", 0.034, 0.7402, 0.0073], ["O", 0.3206, 0.9164, 0.6169], ["Be", 0.0311, 0.817, 0.1256], ["Be", 0.8133, 0.6119, 0.0506], ["O", 0.786, 0.6493, 0.6515], ["Be", 0.5683, 0.0168, 0.0882], ["Be", 0.4717, 0.2203, 0.7562], ["O", 0.3779, 0.7378, 0.486], ["Be", 0.0143, 0.4908, 0.0822], ["O", 0.0997, 0.2143, 0.8334], ["O", 0.1035, 0.13, 0.3649], ["Hf", 0.0771, 0.0375, 0.8778], ["O", 0.6704, 0.4802, 0.7749], ["O", 0.148, 0.6457, 0.5627], ["Hf", 0.5795, 0.5187, 0.1897], ["Hf", 0.3349, 0.7061, 0.1873], ["Be", 0.2959, 0.8727, 0.4729], ["O", 0.8494, 0.1105, 0.1579], ["O", 0.6915, 0.6119, 0.3374], ["Be", 0.1347, 0.5978, 0.2608], ["O", 0.7329, 0.044, 0.5931], ["O", 0.9258, 0.2003, 0.5504]]}, "run_times": ["r²SCAN and HSE06 on the channel's crystal in our DFT code (8 atoms): 279 s on 16 vCPUs (AMD EPYC).", "melt, quench and vibrations of the glass with PET-MAD, 6 runs (124 atoms): 1,548 to 3,564 s each on 4 vCPUs (AMD EPYC, Intel Xeon).", "r²SCAN relaxation of the glass in our DFT code, 6 runs (124 atoms): 141 to 421 s each on 16 vCPUs (AMD EPYC, Intel Xeon).", "levels of the glass in our DFT code, once with HSE06 and twice with dielectric-dependent PBE0, 6 runs (124 atoms): 295 to 444 s each on 16 vCPUs (AMD EPYC).", "melt and quench of the insulator on the channel with PET-MAD, 10 runs (275 atoms): 703 to 1,201 s each on 16 vCPUs (AMD EPYC, Intel Xeon).", "r²SCAN relaxation of the stack in our DFT code, 10 runs (275 atoms): 259 to 824 s each on 16 vCPUs (AMD EPYC, Intel Xeon)."]}